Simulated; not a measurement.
{"formula": "Na2CdSnS4", "space_group": "I-4", "property": "phonon spectrum", "method": {"name": "harmonic phonons by finite displacements in r²SCAN+rVV10", "program": "Our DFT code for the forces and phonopy 4.13 for the interpolation, with our own scripts for the force constants and sums", "known_error": "In our tests of r²SCAN, 11 of 136 crystals with a measured structure had an imaginary mode, and in 7 crystals whose lowest mode was at 20i to 73i cm⁻¹, VASP's lay within 9 cm⁻¹ of it."}, "notes": ["The LO–TO splitting is from Born charges and ε∞ found by perturbation theory in our DFT code with r²SCAN.", "The optical frequencies at Γ are without the shift of the longitudinal modes.", "The zone's boundary is listed only where a wave doubles the cell.", "A negative frequency is an imaginary one.", "Wavevectors q are in the reciprocal axes of the conventional cell.", "The values leave out spin–orbit coupling.", "The remaining notes are on the crystal's structure and ground state.", "The gap in r²SCAN+rVV10 is typically 20 to 30% too narrow, by our tests."], "caution": "Some of these results are doubtful; see the notes after them.", "values": {"has_imaginary_modes": true, "most_imaginary_frequency_cm-1": -13, "most_imaginary_at": "q = (1/2, 0, 0)", "highest_frequency_cm-1": 382, "optical_frequencies_at_gamma_cm-1": [74, 74, 76, 94, 106, 106, 144, 149, 163, 163, 165, 210, 210, 246, 274, 274, 274, 332, 347, 356, 356], "highest_longitudinal_frequency_at_gamma_cm-1": 382, "frequencies_at_zone_boundary_cm-1": {"q = (1/2, 0, 1/2)": [8, 33, 42, 58, 70, 92, 93, 96, 113, 128, 136, 167, 171, 191, 201, 203, 258, 271, 282, 287, 340, 350, 359, 369], "q = (0, 0, 1)": [28, 28, 40, 56, 56, 56, 85, 85, 86, 93, 177, 177, 191, 195, 218, 218, 247, 272, 283, 283, 348, 355, 355, 359], "q = (1/2, 1/2, 0)": [28, 29, 51, 53, 70, 72, 79, 79, 123, 131, 166, 166, 171, 179, 203, 213, 261, 265, 276, 284, 343, 350, 353, 368]}, "dispersion_cm-1": {"(ζ, 0, 0)": {"ζ = 0": [0, 0, 0, 74, 75, 76, 94, 106, 107, 144, 149, 163, 165, 173, 210, 210, 246, 274, 274, 303, 332, 347, 356, 382], "ζ = 1/4*": [-13, 24, 48, 59, 71, 83, 94, 100, 113, 137, 142, 157, 174, 180, 203, 205, 251, 270, 278, 301, 334, 348, 356, 379], "ζ = 1/2": [-13, 31, 43, 52, 78, 87, 98, 101, 107, 120, 141, 168, 172, 190, 201, 203, 258, 268, 281, 293, 339, 349, 358, 372], "ζ = 3/4*": [18, 25, 50, 53, 58, 63, 82, 90, 101, 111, 164, 172, 188, 193, 209, 212, 252, 277, 279, 285, 346, 350, 358, 363], "ζ = 1": [28, 28, 40, 56, 56, 56, 85, 85, 86, 93, 177, 177, 191, 195, 218, 218, 247, 272, 283, 283, 348, 355, 355, 359]}, "(ζ, ζ, 0)": {"ζ = 0": [0, 0, 0, 74, 75, 76, 94, 106, 107, 144, 149, 163, 165, 173, 210, 210, 246, 274, 274, 303, 332, 347, 356, 382], "ζ = 1/8*": [19, 21, 30, 69, 70, 79, 95, 102, 109, 141, 147, 160, 164, 181, 204, 210, 248, 272, 277, 301, 333, 348, 356, 380], "ζ = 1/4*": [35, 36, 49, 62, 64, 81, 89, 94, 108, 137, 145, 164, 169, 186, 198, 208, 253, 270, 281, 294, 337, 349, 355, 375], "ζ = 3/8*": [33, 35, 53, 60, 66, 75, 80, 83, 113, 138, 154, 166, 172, 184, 205, 206, 257, 267, 282, 284, 341, 351, 354, 370], "ζ = 1/2": [28, 29, 51, 53, 70, 72, 79, 79, 123, 131, 166, 166, 171, 179, 203, 213, 261, 265, 276, 284, 343, 350, 353, 368]}, "(0, 0, ζ)": {"ζ = 0": [0, 0, 0, 74, 74, 77, 96, 106, 106, 146, 149, 163, 163, 204, 210, 210, 246, 274, 274, 276, 347, 356, 356, 361], "ζ = 1/4*": [17, 17, 26, 71, 71, 74, 91, 101, 101, 132, 163, 166, 166, 203, 211, 211, 246, 276, 276, 276, 347, 356, 356, 361], "ζ = 1/2*": [31, 31, 47, 62, 62, 66, 78, 93, 93, 117, 172, 172, 176, 201, 214, 214, 246, 274, 279, 279, 347, 355, 355, 360], "ζ = 3/4*": [33, 33, 47, 55, 55, 62, 75, 87, 87, 104, 176, 176, 185, 198, 217, 217, 246, 273, 282, 282, 348, 355, 355, 359], "ζ = 1": [28, 28, 40, 56, 56, 56, 85, 85, 86, 93, 177, 177, 191, 195, 218, 218, 247, 272, 283, 283, 348, 355, 355, 359]}}, "density_of_states": {"bin_width_cm-1": 20, "percent_of_modes": [3, 5, 8, 8, 9, 4, 4, 4, 8, 5, 8, 0, 4, 7, 6, 0, 1, 11, 4, 0], "percent_imaginary": 0.4}, "mean_frequency_cm-1": null, "zero_point_energy_meV_per_atom": null, "vibrational_entropy_J_per_K_mol_atoms": null, "isochoric_heat_capacity_J_per_K_mol_atoms": null}, "structure": {"cell": {"a": 6.538, "c": 9.685}, "sites": [["Na", "2a", 0, 0, 0], ["Na", "2c", 0, 0.5, 0.25], ["Cd", "2b", 0, 0, 0.5], ["Sn", "2d", 0, 0.5, 0.75], ["S", "8g", 0.2122, 0.2657, 0.6243]], "relaxed_in": "r²SCAN+rVV10", "starting_structure": "a calculated one from the Materials Project"}, "ground_state": {"method": "r²SCAN+rVV10", "program": "our DFT code", "energy_above_hull_meV_per_atom": 49, "magnetic_order": "none"}, "notes_on_the_results": {"notes": ["The force constants are from frozen waves at 4 distinct wavevectors, on a superlattice that is at least 13 Å across. One more wave was calculated, where the interpolation was imaginary.", "There are imaginary modes at 1 of the 5 wavevectors that were calculated. The lowest calculated mode is 13i cm⁻¹ at q = (1/2, 0, 0). It has 36% of its kinetic energy on S, 32% on Na, 18% on Cd and 15% on Sn. Na moves furthest. So the crystal would probably distort at 0 K, unless zero-point motion prevents it. Heat can make such a structure stable, which harmonic phonons can't show.", "The sums over the modes don't count as values, since they need every mode to be real. With every imaginary mode, which is 0.4% of all, taken as a real one of the same size, the sums over the zone give a mean frequency of 180 cm⁻¹, a zero-point energy of 33.4 meV per atom, and at 298 K an entropy of 36.2 and a heat capacity of 23.0 J/(K·mol of atoms). The lowest gap in the spectrum runs from 218 to 246 cm⁻¹.", "The dispersion's lines are in the reciprocal axes of the conventional cell, and run from Γ up to the wave that doubles the primitive cell. A point with * is interpolated, which is least sure for the lowest branches, and can make a real mode imaginary. At ζ = 0 the longitudinal modes have their shift for that direction. A mode with * that lies below the lowest calculated one may be the interpolation's own error. Here the interpolation may well make the lowest modes too soft.", "The remaining notes are on the crystal's structure and ground state.", "The crystal's relaxation began in space group C2 with 8 atoms in the primitive cell, and ended within 0.03 Å of the higher symmetry of space group I-4."]}, "run_times": {"this_property": ["Our DFT code, r²SCAN+rVV10 single point (8 atoms, 128 k-points): 15 s on 4 vCPUs (AMD EPYC).", "Our DFT code, r²SCAN+rVV10 single point, 71 runs: from 6 s (8 atoms, 128 k-points) to 35 s (32 atoms, 36 k-points) on 16 vCPUs (AMD EPYC), summing to 17 min.", "Our DFT code, r²SCAN DFPT permittivity and Born charges with their ground state (8 atoms, 4×4×4 k-mesh, further k-points of its own for the field's response): 19 s on 16 vCPUs (AMD EPYC).", "phonopy, phonon spectrum and thermal properties from given force constants (8 atoms): 4 s on 4 vCPUs (AMD EPYC).", "phonopy, phonon density of states from given force constants (8 atoms): 2 s on 4 vCPUs (AMD EPYC).", "phonopy, phonon dispersion from given force constants (8 atoms): 1 s on 4 vCPUs (AMD EPYC).", "Together these used 4.7 vCPU-hours."]}}